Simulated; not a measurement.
{"reaction": "[InMe2(OMe)]2 → 2 InMe2(OMe)", "what": "Splitting the dimer of methoxodimethylindium, in the gas", "ligands": {"Me": "methyl", "OMe": "methoxo"}, "about": "Each species is calculated as one uncharged molecule in vacuum, in its lowest form found, whatever its form in a real solid, liquid or vapour. Molecules are chosen to fill series, and some have never been made.", "series": ["Splitting the dimer of MMe2(OMe), in the gas", "Splitting the dimer of In(OMe)Z2, in the gas", "Splitting the dimer of InMe2Z, in the gas"], "method": {"program": "The DFT code, in Gaussian basis sets, with all electrons and scalar relativity (X2C).", "structures": "Shapes, conformers and spins were searched with the learned potential OrbMol-v2. The lowest few of each spin were then relaxed in PBE0-D3(BJ), which also gave the harmonic vibrations. That used x2c-TZVPPall on C and H, and the energies' basis on other atoms.", "energies": "Single points on those structures, each with a search for lower electronic states, in x2c-TZVPPall (quadruple zeta from K on) with added diffuse functions, and with no counterpoise correction. Open shells are unrestricted, and so is a singlet where that lowers it. Each species has the spin that is lowest in ωB97M-V, which is the main method. ωB97M(2) is a double hybrid.", "CCSD(T)": "On restricted Hartree–Fock orbitals, in x2c-TZVPPall, plus MP2's change on going to x2c-QZVPPall with added diffuse functions. Hf to Hg instead have cc-pwCVTZ-PP and cc-pwCVQZ-PP, with core potentials. The valence is correlated, with any shells just under it, and the rest is frozen. It isn't extrapolated to a complete basis.", "thermal_terms": "An ideal gas at 1 bar, of rigid rotors with PBE0-D3(BJ)'s unscaled harmonic vibrations. The entropy of modes under about 100 cm⁻¹ is damped by Grimme's formula. Only one conformer counts, so entropies and free energies of floppy molecules are rough. All the methods share these terms, and the spin–orbit shift.", "charges_and_bond_orders": "Intrinsic charges and spin populations come from the DFT code's own form of intrinsic atomic orbitals, and bond orders are Wiberg–Mayer indices in similar orbitals.", "spin_orbit_coupling": "Its shift is that of self-consistent two-component PBE0, in a triple-zeta basis with spin–orbit core potentials on heavy atoms. A light degenerate radical has its first-order lowering instead, and a free F, Cl or Br atom has its hydride's shift plus that lowering (an atom's from the DFT code's built-in PBE atom)."}, "check_against_measurements": "This reaction counts as unchecked, as the check had too few cases like it. On 20 measured enthalpies of splitting dimers (halides of Li, Na, K, Al, Ga, In, Sn and Fe, and Al2Me6), ωB97M-V is off by a mean of 5 kJ/mol (3.1%), and passes the marks that were set beforehand.", "check_of_the_search": "Of 139 random reactions that were searched again, with 2.5 times the effort and other random starts, 0 of 263 species and 2 of 32 saddles came out over 4 kJ/mol lower. The largest fall in a barrier was 41 kJ/mol (13%). The reaction enthalpies moved by a mean of 0.1 kJ/mol (0.04%). That leaves out 1 whose repeat hadn't ended.", "products_less_reactants": {"enthalpy_at_298_K_kJ_per_mol": {"ωB97M-V": 208.1, "PBE0-D3(BJ)": 196.2, "r²SCAN-D4": 203.6, "ωB97M(2)": 209.1, "CCSD(T)": 212.2}, "agreement": "The 5 values agree on its sign. They span 16 kJ/mol, or 8% of ωB97M-V's.", "its_parts_kJ_per_mol": {"ωB97M-V electronic energy": 214.5, "spin–orbit shift": -0.3, "PBE0-D3(BJ) zero-point energy": -5.8, "heating to 298 K": -0.3}, "PBE0-D3(BJ)_entropy_at_298_K_J_per_mol_K": 200, "ωB97M-V_Gibbs_energy_at_1_bar_kJ_per_mol": {"298 K": 148, "500 K": 107, "700 K": 66}, "D3(BJ)_dispersion's_part_of_PBE0's_value_kJ_per_mol": 24.0}, "ceilings_on_the_rate": {"method": "A rough ceiling, as no path was searched: the equilibrium constant, times the rate at which the two products would rejoin if every collision of hard spheres 5 Å across did so, and at most kT/h. A barrier to rejoining, a change of spin or the need to line up makes the real rate lower, perhaps by powers of ten. It's the forward rate alone, in the high-pressure limit, so a small molecule at a reactor's pressure can be far slower, and a surface far faster. The rates aren't checked against measurements, and an error of 10 kJ/mol changes one 8-fold at 300 °C. The methods share their entropies, whose error can be tenfold too, and isn't in the spread.", "200 °C": {"log10_of_the_rate_per_s": {"ωB97M-V": -3.1, "PBE0-D3(BJ)": -1.8, "r²SCAN-D4": -2.6, "ωB97M(2)": -3.2, "CCSD(T)": -3.5}, "spread_across_methods_in_powers_of_ten": 1.8, "in_ωB97M-V": {"set_by": "the products' parting", "ΔH_kJ_per_mol": 205, "log10_of_the_prefactor_of_exp(−ΔH/RT)_per_s": 19.6}}, "300 °C": {"log10_of_the_rate_per_s": {"ωB97M-V": 0.9, "PBE0-D3(BJ)": 2.0, "r²SCAN-D4": 1.3, "ωB97M(2)": 0.8, "CCSD(T)": 0.5}, "spread_across_methods_in_powers_of_ten": 1.5, "in_ωB97M-V": {"set_by": "the products' parting", "ΔH_kJ_per_mol": 204, "log10_of_the_prefactor_of_exp(−ΔH/RT)_per_s": 19.5}}, "400 °C": {"log10_of_the_rate_per_s": {"ωB97M-V": 3.7, "PBE0-D3(BJ)": 4.6, "r²SCAN-D4": 4.0, "ωB97M(2)": 3.6, "CCSD(T)": 3.4}, "spread_across_methods_in_powers_of_ten": 1.2, "in_ωB97M-V": {"set_by": "the products' parting", "ΔH_kJ_per_mol": 202, "log10_of_the_prefactor_of_exp(−ΔH/RT)_per_s": 19.4}}}, "species": [{"species": "[InMe2(OMe)]2", "name": "methoxodimethylindium dimer", "formula": "C6H18In2O2", "spin": "singlet", "starts_relaxed": {"by the learned potential": 64, "by DFT, until clearly higher": 4}, "in_PBE0-D3(BJ)": {"bonds_to_the_centre": [{"ligand": "Me", "count": 4, "distances_Å": {"In–C": 2.145}, "bond_order": 0.85, "relaxed_force_constant_N_per_m": 196, "ligand's_intrinsic_charge_e": -0.31}, {"ligand": "OMe", "count": 2, "binds": "bridging", "distances_Å": {"In–O": [2.175, 2.175]}, "sum_of_those_bonds'_orders": 0.84, "ligand's_intrinsic_charge_e": -0.46}], "angles_degrees": {"C–In–C": [139], "C–In–O": [104, 107], "O–In–O": [79]}, "distance_between_the_centres_Å": 3.353, "bond_order_between_the_centres": 0.03, "centre's_charge_e": {"intrinsic": 1.08, "Bader": 1.46}, "dipole_moment_D": 0.01, "highest_filled_level_eV": -6.86, "orbital_gap_eV": 6.35, "zero_point_energy_kJ_per_mol": 593.0, "entropy_at_298_K_J_per_mol_K": 616, "strongest_harmonic_infrared_bands_[cm⁻¹,km/mol]": [[439, 252], [726, 234], [1103, 374], [2991, 164], [3055, 148]], "atoms_Å": "In 0.000 0.000 0.000; C -0.941 -0.675 -1.806; H -0.206 -1.064 -2.510; H -1.646 -1.469 -1.560; H -1.482 0.139 -2.289; C 1.653 1.224 0.607; H 1.735 2.119 -0.010; H 2.589 0.670 0.535; H 1.504 1.525 1.644; C -2.896 0.889 0.793; O -1.665 0.464 1.320; H -2.767 1.791 0.185; H -3.367 0.124 0.161; H -3.598 1.137 1.596; In -1.575 -1.216 2.699; C -0.609 -0.520 4.483; H -1.333 -0.110 5.188; H 0.102 0.263 4.216; H -0.071 -1.330 4.975; C -3.237 -2.447 2.129; H -3.281 -3.356 2.728; H -4.176 -1.908 2.253; H -3.127 -2.724 1.080; C 1.301 -2.144 1.878; O 0.074 -1.694 1.363; H 1.162 -3.055 2.470; H 1.784 -1.397 2.521; H 1.996 -2.388 1.068"}}, {"species": "InMe2(OMe)", "name": "methoxodimethylindium", "formula": "C3H9InO", "spin": "singlet", "starts_relaxed": {"by the learned potential": 24, "by DFT, until clearly higher": 1}, "in_PBE0-D3(BJ)": {"bonds_to_the_centre": [{"ligand": "Me", "count": 2, "distances_Å": {"In–C": 2.136}, "bond_order": 0.87, "relaxed_force_constant_N_per_m": 201, "ligand's_intrinsic_charge_e": -0.29}, {"ligand": "OMe", "count": 1, "distances_Å": {"In–O": 2.006}, "bond_order": 0.75, "relaxed_force_constant_N_per_m": 267, "ligand's_intrinsic_charge_e": -0.52}], "angles_degrees": {"C–In–C": [140], "C–In–O": [109, 112]}, "centre's_charge_e": {"intrinsic": 1.11, "Bader": 1.39}, "dipole_moment_D": 2.38, "highest_filled_level_eV": -6.92, "orbital_gap_eV": 6.1, "zero_point_energy_kJ_per_mol": 293.6, "entropy_at_298_K_J_per_mol_K": 408, "strongest_harmonic_infrared_bands_[cm⁻¹,km/mol]": [[512, 85], [744, 66], [1130, 200], [2958, 114], [3011, 85]], "atoms_Å": "In 0.000 0.000 0.000; C -0.280 -2.116 -0.066; H 0.348 -2.576 0.697; H -1.317 -2.401 0.099; H 0.045 -2.483 -1.040; C -1.143 1.795 0.261; H -0.806 2.314 1.160; H -0.986 2.456 -0.592; H -2.206 1.579 0.354; C 2.493 1.678 -0.281; O 1.949 0.394 -0.265; H 1.752 2.476 -0.115; H 2.977 1.884 -1.245; H 3.259 1.784 0.498"}}], "notes_on_the_results": {"remarks": ["The dimer is bridged by 2 OMe."]}, "run_times": ["search over shapes, conformers and spins, with the learned potential OrbMol-v2, 2 runs (14 to 28 atoms): 70 to 502 s each on 4 vCPUs (AMD EPYC).", "PBE0-D3(BJ) relaxations and vibrations, in the DFT code (28 atoms): 926 s on 16 vCPUs (AMD EPYC).", "single points in four functionals, with PBE0's charges and bond orders, in the DFT code (28 atoms): 145 s on 16 vCPUs (AMD EPYC).", "PBE0-D3(BJ) relaxations and vibrations, in the DFT code (14 atoms): 162 s on 4 vCPUs (AMD EPYC).", "single points in four functionals, with PBE0's charges and bond orders, in the DFT code (14 atoms): 96 s on 4 vCPUs (AMD EPYC).", "PBE0 single points without and with spin–orbit coupling, in the DFT code (28 atoms): 44 s on 8 vCPUs (AMD EPYC).", "CCSD(T) in a triple-zeta basis, and MP2 in a quadruple-zeta one, in the DFT code (28 atoms): 48 s on one H200.", "PBE0 single points without and with spin–orbit coupling, in the DFT code (14 atoms): 9 s on 4 vCPUs (AMD EPYC).", "CCSD(T) in a triple-zeta basis, and MP2 in a quadruple-zeta one, in the DFT code (14 atoms): 70 s on 16 vCPUs (AMD EPYC)."]}